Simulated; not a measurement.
{"formula": "Lu3Y13O24", "space_group": "C2", "property": "band gap under pressure", "method": {"name": "r²SCAN, from cells of slightly less and more volume with the shape and atoms relaxed, at 0 K", "program": "dft", "known_error": "In our tests of r²SCAN on nine mostly stiff crystals without moments, the gap's dE/d ln V was on average 1.0 eV from the measured one and its dE/dP 7 meV per GPa, though a soft crystal's error per GPa can be many times that."}, "notes": ["The remaining notes are on the crystal's structure and ground state.", "The gap in r²SCAN is typically 20 to 30% too narrow, by our tests."], "values": {"gap_slope_with_pressure_meV_per_GPa": 20.4, "gap_slope_with_log_volume_eV": -3.1, "least_direct_gap_slope_with_log_volume_eV": -3.2, "hydrostatic_bulk_modulus_GPa": 152}, "structure": {"cell": {"a": 14.93, "b": 10.558, "c": 10.562, "beta": 134.95}, "sites": [["Lu", "2a", 0, 0, 0], ["Lu", "4c", 0.2496, 0.0335, 0.5321], ["Y", "2a", 0, 0.502, 0], ["Y", "2b", 0, 0.0647, 0.5], ["Y", "2b", 0, 0.5656, 0.5], ["Y", "4c", 0.0315, 0.2825, 0.7822], ["Y", "4c", 0.033, 0.7838, 0.2826], ["Y", "4c", 0.2493, 0.0328, 0.0323], ["Y", "4c", 0.2483, 0.2821, 0.2506], ["Y", "4c", 0.2503, 0.784, 0.2519], ["O", "4c", 0.1067, 0.1515, 0.0104], ["O", "4c", 0.1088, 0.4128, 0.7073], ["O", "4c", 0.1105, 0.6533, 0.2095], ["O", "4c", 0.1107, 0.9132, 0.5118], ["O", "4c", 0.1187, 0.8817, 0.9805], ["O", "4c", 0.1209, 0.6857, 0.7612], ["O", "4c", 0.1217, 0.1824, 0.4787], ["O", "4c", 0.1215, 0.3848, 0.2653], ["O", "4c", 0.1516, 0.1425, 0.7814], ["O", "4c", 0.151, 0.9285, 0.2814], ["O", "4c", 0.1516, 0.4231, 0.0222], ["O", "4c", 0.1528, 0.6403, 0.5207]], "relaxed_in": "r²SCAN", "starting_structure": "a guess, made by putting other elements into another crystal's structure, and relaxing or resizing it with learned potentials"}, "ground_state": {"method": "r²SCAN", "program": "dft", "energy_above_hull_meV_per_atom": 2, "band_gap_eV": 4.51, "magnetic_order": "none"}, "notes_on_the_results": {"notes": ["With 2% less and more volume (steps of 0.02 in ln V), and the shape and atoms relaxed, the pressure changes by +3.16 and −2.91 GPa, which is a bulk modulus of 152 GPa. Each 1% of volume changes a by 0.34%, b by 0.32% and c by 0.34%, and the angles too.", "The r²SCAN gap changes by +61 meV when squeezed and by −63 meV when stretched, so dE/d ln V is −3.10 eV and dE/dP is 20.4 meV per GPa.", "The least direct gap changes by +63 meV when squeezed and by −65 meV when stretched, so its dE/d ln V is −3.20 eV and its dE/dP is 21.1 meV per GPa."]}, "run_times": {"this_property": ["r²SCAN relaxation in a fixed cell, 7 runs (40 atoms, 4×4×4 k-mesh): from 58 s (2 steps) to 2.0 min (4 steps) on 16 vCPUs (AMD EPYC), summing to 10 min.", "r²SCAN single point with band energies, 3 runs (40 atoms, 24 k-points, bands at 15 k-points): 26 to 29 s each on 16 vCPUs (AMD EPYC), summing to 82 s.", "Together these used 3.0 vCPU-hours."]}}